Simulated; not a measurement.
{"material": "amorphous In₀.₆Al₀.₄O₁.₅ on GaN", "family": "amorphous insulators on GaN and silicon carbide", "design": {"channel": "GaN", "host": "In", "guest": "Al", "share": 0.4, "nitrogen": 0}, "what": "one periodic stack of amorphous In₀.₆Al₀.₄O₁.₅ and GaN(0001), with two interfaces", "formula": "Al20Ga120In30H18N120O84", "method": "Quenched from the melt with the learned potential PET-MAD, and partly relaxed in r²SCAN with the channel's inner planes held. The barriers use this stack's line-up, HSE06 edges for the channel, and dielectric-dependent PBE0 edges for the vibrating glass. The channel is two mirrored halves, whose backs are capped with hydrogen and face each other across a gap.", "check_against_measurements": {"summary": "Barriers for holes were compared with 18 photoemission values from three groups, mostly of simple oxides on GaN. A change of insulator within one group's values was 0.63 eV off, against 1.03 eV for predicting no change, but among the metal oxides alone it was hardly better than predicting no change. Barriers for electrons failed the same check (1.6 eV off, no better than no change), and oxynitrides, the interface's own dipole and the other properties are unchecked.", "properties": {"barrier for holes": {"bar": "missed, with an error in a change of 0.63 eV, where 0.5 was allowed and predicting no change gives 1.03", "least_change_taken_as_resolved": "0.65 eV"}}, "failed": {"barrier for electrons": "an error in a change of 1.63 eV, against a bar of 0.50 and 1.60 for predicting no change"}}, "known_limit": "Against 12 measured cases on GaN and SiC, ten of this method's conduction edges were within about 0.8 eV, as often high as low. MgO's was about 3 eV too low, and that of an oxide of Al and Ti 1.5 eV too high. So a change in the barrier for electrons between insulators was no better than predicting none.", "caveats": ["By our own rule, a cell is partly crystallised if its cations' strongest Bragg peak is over half a perfect crystal's. Glassy ones have 0.15 to 0.4 of it, and some lie between.", "The hybrid's gaps of these glasses can miss those of real films by about 2 eV either way. Silica's is 9.9 eV against a measured 8.9 (Afanas'ev and Stesmans, 2000), and MgO's barriers on GaN are 2.3 eV for holes and 0.1 for electrons, against a measured 1.2 and 2.8 (Supardan and colleagues, 2019)."], "quench_ps": 13.8, "partly_crystallised": false, "strongest_bragg_peak_of_the_cations": 0.217, "barriers_ev": {"electrons": -0.511, "holes": 1.258}, "r2scan_gap_at_one_k_point_ev": 2.081, "largest_force_left_ev_angstrom": 0.091, "structure_from_learned_potential": {"lattice_angstrom": [[9.567, 5.524, 0.0], [-9.567, 5.524, 0.0], [0.0, 0.0, 46.82]], "sites_fractional": [["Ga", 0.0004, 0.4959, 0.5994], ["Ga", 0.1641, 0.8234, 0.6005], ["Ga", 0.0016, 0.9975, 0.5993], ["Ga", 0.1673, 0.3317, 0.5988], ["Ga", 0.3343, 0.6599, 0.5969], ["Ga", 0.3332, 0.1594, 0.6012], ["Ga", 0.5001, 0.4969, 0.5998], ["Ga", 0.6712, 0.8322, 0.5992], ["Ga", 0.5003, 0.9925, 0.5992], ["Ga", 0.6665, 0.3268, 0.5994], ["Ga", 0.8324, 0.6613, 0.6001], ["Ga", 0.8362, 0.1637, 0.5986], ["N", 0.1656, 0.6615, 0.5851], ["N", 0.3317, 0.9922, 0.5868], ["N", 0.1694, 0.1637, 0.5862], ["N", 0.3338, 0.4939, 0.5844], ["N", 0.5023, 0.8289, 0.5851], ["N", 0.4989, 0.3268, 0.5867], ["N", 0.6685, 0.6641, 0.5858], ["N", 0.8371, 0.9984, 0.5849], ["N", 0.6662, 0.1601, 0.5857], ["N", 0.8329, 0.4951, 0.5859], ["N", 0.0008, 0.8293, 0.5865], ["N", 0.0, 0.3313, 0.5849], ["Ga", 0.1661, 0.6662, 0.5438], ["Ga", 0.3329, 0.999, 0.5446], ["Ga", 0.1673, 0.1663, 0.5443], ["Ga", 0.3335, 0.4988, 0.5435], ["Ga", 0.5008, 0.8332, 0.5437], ["Ga", 0.4995, 0.3322, 0.5446], ["Ga", 0.667, 0.6664, 0.5442], ["Ga", 0.8339, 0.9998, 0.5437], ["Ga", 0.6667, 0.1658, 0.544], ["Ga", 0.8334, 0.4995, 0.5442], ["Ga", 0.0002, 0.8327, 0.5444], ["Ga", 0.0001, 0.3334, 0.5437], ["N", 0.0, 0.5, 0.5301], ["N", 0.1667, 0.8333, 0.5301], ["N", 0.0, 0.0, 0.5301], ["N", 0.1667, 0.3333, 0.5301], ["N", 0.3333, 0.6667, 0.5301], ["N", 0.3333, 0.1667, 0.5301], ["N", 0.5, 0.5, 0.5301], ["N", 0.6667, 0.8333, 0.5301], ["N", 0.5, 0.0, 0.5301], ["N", 0.6667, 0.3333, 0.5301], ["N", 0.8333, 0.6667, 0.5301], ["N", 0.8333, 0.1667, 0.5301], ["Ga", 0.0, 0.5, 0.4883], ["Ga", 0.1667, 0.8333, 0.4883], ["Ga", 0.0, 0.0, 0.4883], ["Ga", 0.1667, 0.3333, 0.4883], ["Ga", 0.3333, 0.6667, 0.4883], ["Ga", 0.3333, 0.1667, 0.4883], ["Ga", 0.5, 0.5, 0.4883], ["Ga", 0.6667, 0.8333, 0.4883], ["Ga", 0.5, 0.0, 0.4883], ["Ga", 0.6667, 0.3333, 0.4883], ["Ga", 0.8333, 0.6667, 0.4883], ["Ga", 0.8333, 0.1667, 0.4883], ["N", 0.1667, 0.6667, 0.4747], ["N", 0.3333, 1.0, 0.4747], ["N", 0.1667, 0.1667, 0.4747], ["N", 0.3333, 0.5, 0.4747], ["N", 0.5, 0.8333, 0.4747], ["N", 0.5, 0.3333, 0.4747], ["N", 0.6667, 0.6667, 0.4747], ["N", 0.8333, 1.0, 0.4747], ["N", 0.6667, 0.1667, 0.4747], ["N", 0.8333, 0.5, 0.4747], ["N", 0.0, 0.8333, 0.4747], ["N", 1.0, 0.3333, 0.4747], ["Ga", 0.1667, 0.6667, 0.4329], ["Ga", 0.3333, 1.0, 0.4329], ["Ga", 0.1667, 0.1667, 0.4329], ["Ga", 0.3333, 0.5, 0.4329], ["Ga", 0.5, 0.8333, 0.4329], ["Ga", 0.5, 0.3333, 0.4329], ["Ga", 0.6667, 0.6667, 0.4329], ["Ga", 0.8333, 1.0, 0.4329], ["Ga", 0.6667, 0.1667, 0.4329], ["Ga", 0.8333, 0.5, 0.4329], ["Ga", 0.0, 0.8333, 0.4329], ["Ga", 1.0, 0.3333, 0.4329], ["N", 0.0, 0.5, 0.4192], ["N", 0.1667, 0.8333, 0.4192], ["N", 0.0, 0.0, 0.4192], ["N", 0.1667, 0.3333, 0.4192], ["N", 0.3333, 0.6667, 0.4192], ["N", 0.3333, 0.1667, 0.4192], ["N", 0.5, 0.5, 0.4192], ["N", 0.6667, 0.8333, 0.4192], ["N", 0.5, 0.0, 0.4192], ["N", 0.6667, 0.3333, 0.4192], ["N", 0.8333, 0.6667, 0.4192], ["N", 0.8333, 0.1667, 0.4192], ["Ga", 0.0, 0.5, 0.3774], ["Ga", 0.1667, 0.8333, 0.3774], ["Ga", 0.0, 0.0, 0.3774], ["Ga", 0.1667, 0.3333, 0.3774], ["Ga", 0.3333, 0.6667, 0.3774], ["Ga", 0.3333, 0.1667, 0.3774], ["Ga", 0.5, 0.5, 0.3774], ["Ga", 0.6667, 0.8333, 0.3774], ["Ga", 0.5, 0.0, 0.3774], ["Ga", 0.6667, 0.3333, 0.3774], ["Ga", 0.8333, 0.6667, 0.3774], ["Ga", 0.8333, 0.1667, 0.3774], ["N", 0.1667, 0.6667, 0.3637], ["N", 0.3333, 1.0, 0.3637], ["N", 0.1667, 0.1667, 0.3637], ["N", 0.3333, 0.5, 0.3637], ["N", 0.5, 0.8333, 0.3637], ["N", 0.5, 0.3333, 0.3637], ["N", 0.6667, 0.6667, 0.3637], ["N", 0.8333, 1.0, 0.3637], ["N", 0.6667, 0.1667, 0.3637], ["N", 0.8333, 0.5, 0.3637], ["N", 0.0, 0.8333, 0.3637], ["N", 1.0, 0.3333, 0.3637], ["H", 0.3333, 1.0, 0.3419], ["H", 0.1667, 0.1667, 0.3419], ["H", 0.3333, 0.5, 0.3419], ["H", 0.5, 0.8333, 0.3419], ["H", 0.6667, 0.6667, 0.3419], ["H", 0.6667, 0.1667, 0.3419], ["H", 0.8333, 0.5, 0.3419], ["H", 0.0, 0.8333, 0.3419], ["H", 1.0, 0.3333, 0.3419], ["Ga", 0.0005, 0.5061, 0.9975], ["Ga", 0.1677, 0.8317, 0.0008], ["Ga", 0.0002, 0.9968, 0.9989], ["Ga", 0.1624, 0.3297, 0.9969], ["Ga", 0.3309, 0.6609, 0.999], ["Ga", 0.3267, 0.1594, 0.0014], ["Ga", 0.4951, 0.4921, 0.9994], ["Ga", 0.6636, 0.8331, 0.0066], ["Ga", 0.5041, 0.9997, 0.0005], ["Ga", 0.6622, 0.327, 0.001], ["Ga", 0.8328, 0.6665, 0.0003], ["Ga", 0.8347, 0.1721, 0.9983], ["N", 0.1661, 0.665, 0.0139], ["N", 0.3351, 0.9973, 0.0141], ["N", 0.1629, 0.1657, 0.0136], ["N", 0.3299, 0.4929, 0.0126], ["N", 0.4962, 0.829, 0.015], ["N", 0.4955, 0.3278, 0.0146], ["N", 0.6627, 0.6636, 0.013], ["N", 0.8331, 0.0012, 0.0126], ["N", 0.6686, 0.165, 0.0146], ["N", 0.8302, 0.4974, 0.013], ["N", 0.9994, 0.8319, 0.0141], ["N", 0.0016, 0.3388, 0.0123], ["Ga", 0.1662, 0.6659, 0.0551], ["Ga", 0.3337, 0.9997, 0.0555], ["Ga", 0.1664, 0.1676, 0.055], ["Ga", 0.3322, 0.4984, 0.0545], ["Ga", 0.4977, 0.8326, 0.0563], ["Ga", 0.4994, 0.3324, 0.0556], ["Ga", 0.666, 0.6644, 0.0558], ["Ga", 0.8354, 0.0024, 0.0554], ["Ga", 0.6673, 0.1665, 0.0556], ["Ga", 0.8338, 0.4992, 0.0549], ["Ga", 0.0004, 0.8337, 0.0554], ["Ga", 0.0011, 0.3351, 0.0542], ["N", 0.0, 0.5, 0.0691], ["N", 0.1667, 0.8333, 0.0691], ["N", 0.0, 0.0, 0.0691], ["N", 0.1667, 0.3333, 0.0691], ["N", 0.3333, 0.6667, 0.0691], ["N", 0.3333, 0.1667, 0.0691], ["N", 0.5, 0.5, 0.0691], ["N", 0.6667, 0.8333, 0.0691], ["N", 0.5, 0.0, 0.0691], ["N", 0.6667, 0.3333, 0.0691], ["N", 0.8333, 0.6667, 0.0691], ["N", 0.8333, 0.1667, 0.0691], ["Ga", 0.0, 0.5, 0.1109], ["Ga", 0.1667, 0.8333, 0.1109], ["Ga", 0.0, 0.0, 0.1109], ["Ga", 0.1667, 0.3333, 0.1109], ["Ga", 0.3333, 0.6667, 0.1109], ["Ga", 0.3333, 0.1667, 0.1109], ["Ga", 0.5, 0.5, 0.1109], ["Ga", 0.6667, 0.8333, 0.1109], ["Ga", 0.5, 0.0, 0.1109], ["Ga", 0.6667, 0.3333, 0.1109], ["Ga", 0.8333, 0.6667, 0.1109], ["Ga", 0.8333, 0.1667, 0.1109], ["N", 0.1667, 0.6667, 0.1246], ["N", 0.3333, 1.0, 0.1246], ["N", 0.1667, 0.1667, 0.1246], ["N", 0.3333, 0.5, 0.1246], ["N", 0.5, 0.8333, 0.1246], ["N", 0.5, 0.3333, 0.1246], ["N", 0.6667, 0.6667, 0.1246], ["N", 0.8333, 1.0, 0.1246], ["N", 0.6667, 0.1667, 0.1246], ["N", 0.8333, 0.5, 0.1246], ["N", 0.0, 0.8333, 0.1246], ["N", 1.0, 0.3333, 0.1246], ["Ga", 0.1667, 0.6667, 0.1664], ["Ga", 0.3333, 1.0, 0.1664], ["Ga", 0.1667, 0.1667, 0.1664], ["Ga", 0.3333, 0.5, 0.1664], ["Ga", 0.5, 0.8333, 0.1664], ["Ga", 0.5, 0.3333, 0.1664], ["Ga", 0.6667, 0.6667, 0.1664], ["Ga", 0.8333, 1.0, 0.1664], ["Ga", 0.6667, 0.1667, 0.1664], ["Ga", 0.8333, 0.5, 0.1664], ["Ga", 0.0, 0.8333, 0.1664], ["Ga", 1.0, 0.3333, 0.1664], ["N", 0.0, 0.5, 0.1801], ["N", 0.1667, 0.8333, 0.1801], ["N", 0.0, 0.0, 0.1801], ["N", 0.1667, 0.3333, 0.1801], ["N", 0.3333, 0.6667, 0.1801], ["N", 0.3333, 0.1667, 0.1801], ["N", 0.5, 0.5, 0.1801], ["N", 0.6667, 0.8333, 0.1801], ["N", 0.5, 0.0, 0.1801], ["N", 0.6667, 0.3333, 0.1801], ["N", 0.8333, 0.6667, 0.1801], ["N", 0.8333, 0.1667, 0.1801], ["Ga", 0.0, 0.5, 0.2219], ["Ga", 0.1667, 0.8333, 0.2219], ["Ga", 0.0, 0.0, 0.2219], ["Ga", 0.1667, 0.3333, 0.2219], ["Ga", 0.3333, 0.6667, 0.2219], ["Ga", 0.3333, 0.1667, 0.2219], ["Ga", 0.5, 0.5, 0.2219], ["Ga", 0.6667, 0.8333, 0.2219], ["Ga", 0.5, 0.0, 0.2219], ["Ga", 0.6667, 0.3333, 0.2219], ["Ga", 0.8333, 0.6667, 0.2219], ["Ga", 0.8333, 0.1667, 0.2219], ["N", 0.1667, 0.6667, 0.2356], ["N", 0.3333, 1.0, 0.2356], ["N", 0.1667, 0.1667, 0.2356], ["N", 0.3333, 0.5, 0.2356], ["N", 0.5, 0.8333, 0.2356], ["N", 0.5, 0.3333, 0.2356], ["N", 0.6667, 0.6667, 0.2356], ["N", 0.8333, 1.0, 0.2356], ["N", 0.6667, 0.1667, 0.2356], ["N", 0.8333, 0.5, 0.2356], ["N", 0.0, 0.8333, 0.2356], ["N", 1.0, 0.3333, 0.2356], ["H", 0.3333, 1.0, 0.2573], ["H", 0.1667, 0.1667, 0.2573], ["H", 0.3333, 0.5, 0.2573], ["H", 0.5, 0.8333, 0.2573], ["H", 0.6667, 0.6667, 0.2573], ["H", 0.6667, 0.1667, 0.2573], ["H", 0.8333, 0.5, 0.2573], ["H", 0.0, 0.8333, 0.2573], ["H", 1.0, 0.3333, 0.2573], ["In", 0.6721, 0.1519, 0.6625], ["O", 0.3594, 0.0035, 0.9197], ["In", 0.2333, 0.4266, 0.8131], ["O", 0.6641, 0.8423, 0.8008], ["In", 0.8852, 0.6321, 0.8373], ["In", 0.9875, 0.8165, 0.6651], ["O", 0.8511, 0.1678, 0.6384], ["O", 0.4991, 0.5071, 0.6375], ["O", 0.0542, 0.0603, 0.8544], ["O", 0.5006, 0.9861, 0.6395], ["O", 0.7938, 0.657, 0.7969], ["O", 0.6213, 0.2892, 0.9627], ["O", 0.3263, 0.9204, 0.7353], ["In", 0.8907, 0.2588, 0.8219], ["O", 0.0697, 0.3323, 0.8474], ["O", 0.5123, 0.1951, 0.7477], ["In", 0.463, 0.7431, 0.821], ["O", 0.3753, 0.1158, 0.8599], ["O", 0.5364, 0.8814, 0.7354], ["Al", 0.178, 0.9439, 0.7296], ["O", 0.0744, 0.8151, 0.8531], ["Al", 0.4719, 0.2889, 0.948], ["O", 0.5485, 0.748, 0.8602], ["Al", 0.3569, 0.7808, 0.7475], ["O", 0.3766, 0.8073, 0.7846], ["In", 0.4914, 0.3244, 0.8708], ["O", 0.9939, 0.167, 0.6796], ["O", 0.8446, 0.652, 0.6392], ["In", 0.8484, 0.9452, 0.8262], ["O", 0.5844, 0.6273, 0.9039], ["O", 0.8449, 0.2004, 0.9598], ["O", 0.861, 0.5881, 0.9118], ["In", 0.3851, 0.5978, 0.8867], ["O", 0.3394, 0.6577, 0.961], ["O", 0.8046, 0.3573, 0.7963], ["O", 0.8095, 0.7651, 0.8541], ["O", 0.4233, 0.9041, 0.8373], ["O", 0.9624, 0.1758, 0.9093], ["O", 0.8861, 0.1113, 0.794], ["O", 0.3182, 0.7824, 0.6809], ["O", 0.434, 0.5616, 0.7982], ["O", 0.1979, 0.1011, 0.7438], ["O", 0.4282, 0.4072, 0.7449], ["In", 0.5976, 0.5541, 0.7781], ["Al", 0.8246, 0.4524, 0.8874], ["O", 0.169, 0.8332, 0.9613], ["O", 0.2499, 0.6064, 0.7367], ["Al", 0.0096, 0.3299, 0.659], ["O", 0.0637, 0.8417, 0.9188], ["O", 0.6884, 0.8658, 0.6378], ["Al", 0.7987, 0.0664, 0.8889], ["O", 0.5039, 0.4557, 0.9612], ["In", 0.1901, 0.0078, 0.833], ["In", 0.0078, 0.3793, 0.9331], ["In", 0.0401, 0.4884, 0.7182], ["O", 0.1579, 0.4616, 0.8978], ["Al", 0.5231, 0.0501, 0.7288], ["In", 0.6746, 0.5558, 0.9317], ["O", 0.8237, 0.3223, 0.9083], ["In", 0.5031, 0.7974, 0.6622], ["O", 0.1642, 0.1172, 0.914], ["Al", 0.9648, 0.7747, 0.7838], ["O", 0.2708, 0.5902, 0.8443], ["O", 0.3478, 0.3936, 0.8686], ["O", 0.3525, 0.7622, 0.8989], ["O", 0.542, 0.3399, 0.9139], ["Al", 0.9658, 0.5019, 0.784], ["In", 0.2807, 0.4409, 0.7225], ["In", 0.0377, 0.1084, 0.7678], ["In", 0.813, 0.4819, 0.6643], ["O", 0.7072, 0.0014, 0.6846], ["O", 0.0249, 0.6672, 0.7993], ["Al", 0.9876, 0.6892, 0.9411], ["O", 0.9467, 0.6349, 0.6956], ["O", 0.153, 0.792, 0.641], ["In", 0.1791, 0.1808, 0.6624], ["Al", 0.5106, 0.505, 0.6731], ["O", 0.3304, 0.658, 0.6357], ["Al", 0.0524, 0.1414, 0.9384], ["O", 0.7094, 0.1538, 0.7408], ["O", 0.8493, 0.8674, 0.6843], ["O", 0.9169, 0.5184, 0.7477], ["O", 0.9616, 0.5098, 0.861], ["O", 0.1291, 0.3045, 0.9574], ["In", 0.4898, 0.301, 0.7131], ["Al", 0.8845, 0.6464, 0.7301], ["In", 0.3284, 0.9683, 0.6656], ["O", 0.5063, 0.1177, 0.6939], ["In", 0.6907, 0.9919, 0.7713], ["O", 0.5585, 0.3525, 0.7914], ["O", 0.3055, 0.0302, 0.7971], ["Al", 0.2061, 0.9967, 0.9356], ["O", 0.6321, 0.4582, 0.6873], ["O", 0.1474, 0.4868, 0.6818], ["O", 0.0066, 0.5424, 0.9576], ["O", 0.5334, 0.9836, 0.9627], ["O", 0.6339, 0.0418, 0.8996], ["O", 0.0161, 0.0026, 0.9606], ["In", 0.6649, 0.1594, 0.9363], ["Al", 0.4151, 0.962, 0.8034], ["In", 0.7004, 0.8039, 0.7161], ["O", 0.3105, 0.1266, 0.6408], ["O", 0.867, 0.3265, 0.6851], ["O", 0.7295, 0.65, 0.7385], ["O", 0.2026, 0.2383, 0.7968], ["O", 0.1448, 0.3207, 0.6376], ["O", 0.021, 0.804, 0.7464], ["Al", 0.6407, 0.2572, 0.7787], ["O", 0.6798, 0.315, 0.6386], ["Al", 0.843, 0.9959, 0.6598], ["O", 0.5848, 0.0886, 0.7924], ["In", 0.3558, 0.8263, 0.9403], ["In", 0.3569, 0.2203, 0.7754], ["Al", 0.1911, 0.6401, 0.6574], ["In", 0.1428, 0.2445, 0.8798], ["In", 0.8685, 0.1558, 0.7154], ["O", 0.8069, 0.0877, 0.8512], ["O", 0.0064, 0.9377, 0.7983], ["O", 0.8432, 0.9842, 0.7416], ["O", 0.3482, 0.3494, 0.6885], ["In", 0.9899, 0.8919, 0.8843], ["O", 0.0637, 0.3104, 0.7342], ["O", 0.8399, 0.6744, 0.9613], ["In", 0.4275, 0.9622, 0.8793], ["O", 0.3188, 0.1471, 0.9614], ["O", 0.0638, 0.4277, 0.7944], ["O", 0.5229, 0.6546, 0.6912], ["Al", 0.1127, 0.4984, 0.8632], ["O", 0.7043, 0.4484, 0.8616], ["O", 0.9939, 0.9939, 0.6394], ["O", 0.0174, 0.4945, 0.6397], ["O", 0.8071, 0.9117, 0.8962], ["Al", 0.6843, 0.7569, 0.8791], ["O", 0.1642, 0.9633, 0.6915]]}, "structure_after_r2scan": {"lattice_angstrom": [[9.567, 5.524, 0.0], [-9.567, 5.524, 0.0], [0.0, 0.0, 46.82]], "sites_fractional": [["Ga", 0.0031, 0.5007, 0.5994], ["Ga", 0.1662, 0.8282, 0.6005], ["Ga", 0.0032, 0.0022, 0.5991], ["Ga", 0.1689, 0.3356, 0.5989], ["Ga", 0.3363, 0.6643, 0.5971], ["Ga", 0.3347, 0.1642, 0.6009], ["Ga", 0.5027, 0.5025, 0.5996], ["Ga", 0.6729, 0.8363, 0.5991], ["Ga", 0.5021, 0.9974, 0.5992], ["Ga", 0.6689, 0.3322, 0.5993], ["Ga", 0.8347, 0.6663, 0.5997], ["Ga", 0.8377, 0.1679, 0.5986], ["N", 0.1678, 0.6661, 0.5852], ["N", 0.3336, 0.9967, 0.5868], ["N", 0.1709, 0.168, 0.5861], ["N", 0.3353, 0.4981, 0.5847], ["N", 0.5041, 0.8334, 0.5853], ["N", 0.501, 0.3317, 0.5868], ["N", 0.6711, 0.6691, 0.5856], ["N", 0.8386, 0.0028, 0.5849], ["N", 0.668, 0.1648, 0.5858], ["N", 0.8356, 0.4997, 0.586], ["N", 0.0033, 0.8343, 0.5864], ["N", 0.0019, 0.3353, 0.5851], ["Ga", 0.1664, 0.6668, 0.5437], ["Ga", 0.3331, 0.9995, 0.5445], ["Ga", 0.1675, 0.1671, 0.5443], ["Ga", 0.3336, 0.4994, 0.5435], ["Ga", 0.501, 0.8338, 0.5438], ["Ga", 0.4998, 0.333, 0.5446], ["Ga", 0.6674, 0.6672, 0.5441], ["Ga", 0.8341, 0.0004, 0.5437], ["Ga", 0.6669, 0.1664, 0.544], ["Ga", 0.8338, 0.5001, 0.5441], ["Ga", 0.0005, 0.8335, 0.5443], ["Ga", 0.0004, 0.3339, 0.5437], ["N", 0.0, 0.5, 0.5301], ["N", 0.1667, 0.8333, 0.5301], ["N", 0.0, 0.0, 0.5301], ["N", 0.1667, 0.3333, 0.5301], ["N", 0.3333, 0.6667, 0.5301], ["N", 0.3333, 0.1667, 0.5301], ["N", 0.5, 0.5, 0.5301], ["N", 0.6667, 0.8333, 0.5301], ["N", 0.5, 0.0, 0.5301], ["N", 0.6667, 0.3333, 0.5301], ["N", 0.8333, 0.6667, 0.5301], ["N", 0.8333, 0.1667, 0.5301], ["Ga", 0.0, 0.5, 0.4883], ["Ga", 0.1667, 0.8333, 0.4883], ["Ga", 0.0, 0.0, 0.4883], ["Ga", 0.1667, 0.3333, 0.4883], ["Ga", 0.3333, 0.6667, 0.4883], ["Ga", 0.3333, 0.1667, 0.4883], ["Ga", 0.5, 0.5, 0.4883], ["Ga", 0.6667, 0.8333, 0.4883], ["Ga", 0.5, 0.0, 0.4883], ["Ga", 0.6667, 0.3333, 0.4883], ["Ga", 0.8333, 0.6667, 0.4883], ["Ga", 0.8333, 0.1667, 0.4883], ["N", 0.1667, 0.6667, 0.4747], ["N", 0.3333, 1.0, 0.4747], ["N", 0.1667, 0.1667, 0.4747], ["N", 0.3333, 0.5, 0.4747], ["N", 0.5, 0.8333, 0.4747], ["N", 0.5, 0.3333, 0.4747], ["N", 0.6667, 0.6667, 0.4747], ["N", 0.8333, 1.0, 0.4747], ["N", 0.6667, 0.1667, 0.4747], ["N", 0.8333, 0.5, 0.4747], ["N", 0.0, 0.8333, 0.4747], ["N", 1.0, 0.3333, 0.4747], ["Ga", 0.1667, 0.6667, 0.4329], ["Ga", 0.3333, 1.0, 0.4329], ["Ga", 0.1667, 0.1667, 0.4329], ["Ga", 0.3333, 0.5, 0.4329], ["Ga", 0.5, 0.8333, 0.4329], ["Ga", 0.5, 0.3333, 0.4329], ["Ga", 0.6667, 0.6667, 0.4329], ["Ga", 0.8333, 1.0, 0.4329], ["Ga", 0.6667, 0.1667, 0.4329], ["Ga", 0.8333, 0.5, 0.4329], ["Ga", 0.0, 0.8333, 0.4329], ["Ga", 1.0, 0.3333, 0.4329], ["N", 0.0, 0.5, 0.4192], ["N", 0.1667, 0.8333, 0.4192], ["N", 0.0, 0.0, 0.4192], ["N", 0.1667, 0.3333, 0.4192], ["N", 0.3333, 0.6667, 0.4192], ["N", 0.3333, 0.1667, 0.4192], ["N", 0.5, 0.5, 0.4192], ["N", 0.6667, 0.8333, 0.4192], ["N", 0.5, 0.0, 0.4192], ["N", 0.6667, 0.3333, 0.4192], ["N", 0.8333, 0.6667, 0.4192], ["N", 0.8333, 0.1667, 0.4192], ["Ga", 0.0, 0.5, 0.3774], ["Ga", 0.1667, 0.8333, 0.3774], ["Ga", 0.0, 0.0, 0.3774], ["Ga", 0.1667, 0.3333, 0.3774], ["Ga", 0.3333, 0.6667, 0.3774], ["Ga", 0.3333, 0.1667, 0.3774], ["Ga", 0.5, 0.5, 0.3774], ["Ga", 0.6667, 0.8333, 0.3774], ["Ga", 0.5, 0.0, 0.3774], ["Ga", 0.6667, 0.3333, 0.3774], ["Ga", 0.8333, 0.6667, 0.3774], ["Ga", 0.8333, 0.1667, 0.3774], ["N", 0.1667, 0.6667, 0.3637], ["N", 0.3333, 1.0, 0.3637], ["N", 0.1667, 0.1667, 0.3637], ["N", 0.3333, 0.5, 0.3637], ["N", 0.5, 0.8333, 0.3637], ["N", 0.5, 0.3333, 0.3637], ["N", 0.6667, 0.6667, 0.3637], ["N", 0.8333, 1.0, 0.3637], ["N", 0.6667, 0.1667, 0.3637], ["N", 0.8333, 0.5, 0.3637], ["N", 0.0, 0.8333, 0.3637], ["N", 1.0, 0.3333, 0.3637], ["H", 0.3333, 1.0, 0.3419], ["H", 0.1667, 0.1667, 0.3419], ["H", 0.3333, 0.5, 0.3419], ["H", 0.5, 0.8333, 0.3419], ["H", 0.6667, 0.6667, 0.3419], ["H", 0.6667, 0.1667, 0.3419], ["H", 0.8333, 0.5, 0.3419], ["H", 0.0, 0.8333, 0.3419], ["H", 1.0, 0.3333, 0.3419], ["Ga", 0.9994, 0.5099, 0.9974], ["Ga", 0.1665, 0.8349, 0.0007], ["Ga", 0.0005, 0.0009, 0.9986], ["Ga", 0.1611, 0.3332, 0.9969], ["Ga", 0.3298, 0.6647, 0.9984], ["Ga", 0.3265, 0.1635, 0.0013], ["Ga", 0.4946, 0.496, 0.9997], ["Ga", 0.6635, 0.8362, 0.0064], ["Ga", 0.5035, 0.0025, 0.0002], ["Ga", 0.6607, 0.3301, 0.001], ["Ga", 0.8317, 0.6698, 0.0005], ["Ga", 0.8337, 0.1763, 0.9981], ["N", 0.1652, 0.6683, 0.0137], ["N", 0.3346, 0.0008, 0.0138], ["N", 0.1626, 0.1693, 0.0136], ["N", 0.329, 0.497, 0.0124], ["N", 0.4959, 0.832, 0.0146], ["N", 0.4948, 0.331, 0.0146], ["N", 0.6622, 0.6666, 0.0133], ["N", 0.8333, 0.0049, 0.0121], ["N", 0.6676, 0.1681, 0.0145], ["N", 0.8291, 0.5003, 0.0129], ["N", 0.9988, 0.8357, 0.014], ["N", 0.0006, 0.342, 0.0123], ["Ga", 0.1661, 0.6663, 0.055], ["Ga", 0.3336, 0.0001, 0.0554], ["Ga", 0.1663, 0.1681, 0.055], ["Ga", 0.3317, 0.4989, 0.0544], ["Ga", 0.4974, 0.8328, 0.0561], ["Ga", 0.4992, 0.3327, 0.0557], ["Ga", 0.6659, 0.665, 0.0559], ["Ga", 0.8355, 0.003, 0.0553], ["Ga", 0.6672, 0.1669, 0.0555], ["Ga", 0.8336, 0.4995, 0.0549], ["Ga", 0.0004, 0.8342, 0.0553], ["Ga", 0.001, 0.3356, 0.0542], ["N", 0.0, 0.5, 0.0691], ["N", 0.1667, 0.8333, 0.0691], ["N", 0.0, 0.0, 0.0691], ["N", 0.1667, 0.3333, 0.0691], ["N", 0.3333, 0.6667, 0.0691], ["N", 0.3333, 0.1667, 0.0691], ["N", 0.5, 0.5, 0.0691], ["N", 0.6667, 0.8333, 0.0691], ["N", 0.5, 0.0, 0.0691], ["N", 0.6667, 0.3333, 0.0691], ["N", 0.8333, 0.6667, 0.0691], ["N", 0.8333, 0.1667, 0.0691], ["Ga", 0.0, 0.5, 0.1109], ["Ga", 0.1667, 0.8333, 0.1109], ["Ga", 0.0, 0.0, 0.1109], ["Ga", 0.1667, 0.3333, 0.1109], ["Ga", 0.3333, 0.6667, 0.1109], ["Ga", 0.3333, 0.1667, 0.1109], ["Ga", 0.5, 0.5, 0.1109], ["Ga", 0.6667, 0.8333, 0.1109], ["Ga", 0.5, 0.0, 0.1109], ["Ga", 0.6667, 0.3333, 0.1109], ["Ga", 0.8333, 0.6667, 0.1109], ["Ga", 0.8333, 0.1667, 0.1109], ["N", 0.1667, 0.6667, 0.1246], ["N", 0.3333, 1.0, 0.1246], ["N", 0.1667, 0.1667, 0.1246], ["N", 0.3333, 0.5, 0.1246], ["N", 0.5, 0.8333, 0.1246], ["N", 0.5, 0.3333, 0.1246], ["N", 0.6667, 0.6667, 0.1246], ["N", 0.8333, 1.0, 0.1246], ["N", 0.6667, 0.1667, 0.1246], ["N", 0.8333, 0.5, 0.1246], ["N", 0.0, 0.8333, 0.1246], ["N", 1.0, 0.3333, 0.1246], ["Ga", 0.1667, 0.6667, 0.1664], ["Ga", 0.3333, 1.0, 0.1664], ["Ga", 0.1667, 0.1667, 0.1664], ["Ga", 0.3333, 0.5, 0.1664], ["Ga", 0.5, 0.8333, 0.1664], ["Ga", 0.5, 0.3333, 0.1664], ["Ga", 0.6667, 0.6667, 0.1664], ["Ga", 0.8333, 1.0, 0.1664], ["Ga", 0.6667, 0.1667, 0.1664], ["Ga", 0.8333, 0.5, 0.1664], ["Ga", 0.0, 0.8333, 0.1664], ["Ga", 1.0, 0.3333, 0.1664], ["N", 0.0, 0.5, 0.1801], ["N", 0.1667, 0.8333, 0.1801], ["N", 0.0, 0.0, 0.1801], ["N", 0.1667, 0.3333, 0.1801], ["N", 0.3333, 0.6667, 0.1801], ["N", 0.3333, 0.1667, 0.1801], ["N", 0.5, 0.5, 0.1801], ["N", 0.6667, 0.8333, 0.1801], ["N", 0.5, 0.0, 0.1801], ["N", 0.6667, 0.3333, 0.1801], ["N", 0.8333, 0.6667, 0.1801], ["N", 0.8333, 0.1667, 0.1801], ["Ga", 0.0, 0.5, 0.2219], ["Ga", 0.1667, 0.8333, 0.2219], ["Ga", 0.0, 0.0, 0.2219], ["Ga", 0.1667, 0.3333, 0.2219], ["Ga", 0.3333, 0.6667, 0.2219], ["Ga", 0.3333, 0.1667, 0.2219], ["Ga", 0.5, 0.5, 0.2219], ["Ga", 0.6667, 0.8333, 0.2219], ["Ga", 0.5, 0.0, 0.2219], ["Ga", 0.6667, 0.3333, 0.2219], ["Ga", 0.8333, 0.6667, 0.2219], ["Ga", 0.8333, 0.1667, 0.2219], ["N", 0.1667, 0.6667, 0.2356], ["N", 0.3333, 1.0, 0.2356], ["N", 0.1667, 0.1667, 0.2356], ["N", 0.3333, 0.5, 0.2356], ["N", 0.5, 0.8333, 0.2356], ["N", 0.5, 0.3333, 0.2356], ["N", 0.6667, 0.6667, 0.2356], ["N", 0.8333, 1.0, 0.2356], ["N", 0.6667, 0.1667, 0.2356], ["N", 0.8333, 0.5, 0.2356], ["N", 0.0, 0.8333, 0.2356], ["N", 1.0, 0.3333, 0.2356], ["H", 0.3333, 1.0, 0.2573], ["H", 0.1667, 0.1667, 0.2573], ["H", 0.3333, 0.5, 0.2573], ["H", 0.5, 0.8333, 0.2573], ["H", 0.6667, 0.6667, 0.2573], ["H", 0.6667, 0.1667, 0.2573], ["H", 0.8333, 0.5, 0.2573], ["H", 0.0, 0.8333, 0.2573], ["H", 1.0, 0.3333, 0.2573], ["In", 0.6757, 0.164, 0.6626], ["O", 0.3528, 0.0153, 0.9196], ["In", 0.2334, 0.4505, 0.812], ["O", 0.666, 0.8633, 0.8006], ["In", 0.8909, 0.6563, 0.8376], ["In", 0.9908, 0.829, 0.6647], ["O", 0.8542, 0.1767, 0.6385], ["O", 0.5087, 0.528, 0.6371], ["O", 0.0536, 0.0826, 0.8536], ["O", 0.5044, 0.9976, 0.6397], ["O", 0.7972, 0.6815, 0.7969], ["O", 0.6171, 0.2965, 0.9625], ["O", 0.3289, 0.9443, 0.735], ["In", 0.8908, 0.2797, 0.8214], ["O", 0.071, 0.3541, 0.8465], ["O", 0.5228, 0.221, 0.7483], ["In", 0.4641, 0.7658, 0.821], ["O", 0.3746, 0.1363, 0.8595], ["O", 0.5371, 0.9021, 0.7354], ["Al", 0.1801, 0.966, 0.7294], ["O", 0.0799, 0.8412, 0.8527], ["Al", 0.4697, 0.2992, 0.9477], ["O", 0.5496, 0.7609, 0.8595], ["Al", 0.3581, 0.8036, 0.7473], ["O", 0.3808, 0.8336, 0.7843], ["In", 0.4924, 0.3443, 0.8705], ["O", 0.9976, 0.1788, 0.6796], ["O", 0.8501, 0.6628, 0.6388], ["In", 0.8504, 0.9662, 0.8261], ["O", 0.5875, 0.6473, 0.9042], ["O", 0.8413, 0.2101, 0.9596], ["O", 0.8585, 0.5972, 0.9121], ["In", 0.3868, 0.616, 0.8868], ["O", 0.3328, 0.6673, 0.9604], ["O", 0.8055, 0.3836, 0.7971], ["O", 0.8133, 0.7861, 0.8542], ["O", 0.4291, 0.9286, 0.8372], ["O", 0.9627, 0.1928, 0.9091], ["O", 0.888, 0.1329, 0.7936], ["O", 0.322, 0.7963, 0.6811], ["O", 0.4346, 0.5858, 0.7975], ["O", 0.2006, 0.1226, 0.7435], ["O", 0.4329, 0.4312, 0.7443], ["In", 0.6011, 0.5808, 0.7785], ["Al", 0.8238, 0.4662, 0.8869], ["O", 0.1633, 0.8412, 0.9612], ["O", 0.2529, 0.6281, 0.7366], ["Al", 0.0158, 0.3417, 0.6589], ["O", 0.0583, 0.8516, 0.9185], ["O", 0.6914, 0.8757, 0.6377], ["Al", 0.7969, 0.0872, 0.8884], ["O", 0.5029, 0.4655, 0.9612], ["In", 0.1916, 0.0337, 0.832], ["In", 0.0045, 0.3906, 0.9328], ["In", 0.0433, 0.5029, 0.7189], ["O", 0.1564, 0.4782, 0.8974], ["Al", 0.5289, 0.0723, 0.7289], ["In", 0.6724, 0.568, 0.9316], ["O", 0.8218, 0.3326, 0.907], ["In", 0.5066, 0.8105, 0.6619], ["O", 0.1574, 0.1254, 0.9128], ["Al", 0.9672, 0.7979, 0.7833], ["O", 0.2709, 0.6117, 0.8437], ["O", 0.3485, 0.4131, 0.8694], ["O", 0.351, 0.7782, 0.8982], ["O", 0.54, 0.3536, 0.9137], ["Al", 0.9669, 0.5249, 0.7839], ["In", 0.2916, 0.4695, 0.7201], ["In", 0.0414, 0.1341, 0.7674], ["In", 0.8184, 0.4945, 0.6642], ["O", 0.7098, 0.011, 0.6844], ["O", 0.0276, 0.6907, 0.7988], ["Al", 0.9841, 0.6996, 0.941], ["O", 0.9523, 0.6517, 0.6952], ["O", 0.1568, 0.8021, 0.6413], ["In", 0.1832, 0.1889, 0.6634], ["Al", 0.5166, 0.5204, 0.6725], ["O", 0.3335, 0.6702, 0.6359], ["Al", 0.0504, 0.1527, 0.9379], ["O", 0.7154, 0.1702, 0.7392], ["O", 0.8525, 0.8791, 0.6842], ["O", 0.9195, 0.5381, 0.7474], ["O", 0.9626, 0.5299, 0.8607], ["O", 0.1268, 0.3136, 0.9573], ["In", 0.4981, 0.3234, 0.7135], ["Al", 0.8883, 0.6655, 0.7294], ["In", 0.3327, 0.982, 0.6659], ["O", 0.5111, 0.1361, 0.6938], ["In", 0.6936, 0.0133, 0.7709], ["O", 0.557, 0.3783, 0.7924], ["O", 0.3139, 0.0593, 0.797], ["Al", 0.198, 0.0059, 0.9361], ["O", 0.6401, 0.4769, 0.6871], ["O", 0.1537, 0.501, 0.6825], ["O", 0.0025, 0.5507, 0.9577], ["O", 0.5297, 0.9914, 0.9621], ["O", 0.6295, 0.0578, 0.8988], ["O", 0.0211, 0.0144, 0.96], ["In", 0.6618, 0.1697, 0.9361], ["Al", 0.4203, 0.9878, 0.8035], ["In", 0.704, 0.8217, 0.7157], ["O", 0.3141, 0.137, 0.6407], ["O", 0.8727, 0.3402, 0.685], ["O", 0.7335, 0.6684, 0.7384], ["O", 0.2049, 0.2612, 0.7967], ["O", 0.1502, 0.3299, 0.6379], ["O", 0.0233, 0.8245, 0.7457], ["Al", 0.6389, 0.2836, 0.7812], ["O", 0.6852, 0.3268, 0.6386], ["Al", 0.8461, 0.0074, 0.6592], ["O", 0.5914, 0.114, 0.7927], ["In", 0.3506, 0.8374, 0.9399], ["In", 0.3591, 0.2463, 0.7746], ["Al", 0.1951, 0.6536, 0.6576], ["In", 0.1417, 0.2654, 0.8794], ["In", 0.8742, 0.1712, 0.7149], ["O", 0.8073, 0.1098, 0.8507], ["O", 0.0099, 0.9611, 0.7976], ["O", 0.8463, 0.0006, 0.7415], ["O", 0.3557, 0.365, 0.6878], ["In", 0.9954, 0.9174, 0.8844], ["O", 0.0716, 0.3279, 0.7337], ["O", 0.837, 0.6842, 0.9616], ["In", 0.4215, 0.9799, 0.8793], ["O", 0.3159, 0.1576, 0.9612], ["O", 0.0629, 0.447, 0.7929], ["O", 0.5219, 0.6657, 0.6917], ["Al", 0.114, 0.5186, 0.863], ["O", 0.7047, 0.466, 0.8614], ["O", 0.9965, 0.0042, 0.6392], ["O", 0.0232, 0.5037, 0.6398], ["O", 0.8067, 0.9333, 0.8956], ["Al", 0.6865, 0.7759, 0.879], ["O", 0.1678, 0.9844, 0.6909]]}, "definitions": "The barrier for holes is the channel's valence edge less the insulator's, and that for electrons is the insulator's conduction edge less the channel's. By our own rule, the glass's valence edge passes over one filled level for every 20 anions, which in oxides usually puts it 0.2 to 0.7 eV under the highest, and with nitrogen can put it further. Its conduction edge passes over up to as many empty levels that are spread over fewer than ten atoms.", "run_times": ["r²SCAN and HSE06 on the channel's crystal (4 atoms): 11 s on 16 vCPUs (Intel Xeon).", "melt, quench and vibrations of the glass with PET-MAD, 6 runs (120 atoms): 2,015 to 5,563 s each on 4 vCPUs (AMD EPYC).", "r²SCAN relaxation of the glass in the DFT code, 6 runs (120 atoms): 135 to 402 s each on 16 vCPUs (Intel Xeon).", "levels of the glass in the DFT code, once with HSE06 and twice with dielectric-dependent PBE0, 6 runs (120 atoms): 400 to 632 s each on 16 vCPUs (Intel Xeon).", "melt and quench of the insulator on the channel with PET-MAD, 10 runs (302 atoms): 809 to 1,799 s each on 16 vCPUs (AMD EPYC, Intel Xeon).", "r²SCAN relaxation of the stack in the DFT code, 10 runs (392 atoms): 377 to 898 s each on 16 vCPUs (Intel Xeon)."]}